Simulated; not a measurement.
{"formula": "Rb6MoP4", "space_group": "P6_3mc", "property": "relaxed structure and formation energy", "method": {"name": "r²SCAN+rVV10", "program": "dft"}, "notes": ["A learned potential took the relaxation's first steps, and DFT finished it. No distortion of lower symmetry was looked for, except any that an order of spins or orbitals brings, so the crystal may be unstable against one.", "The hull is built from a list of measured and predicted phases of these elements, in the same method. Most of those were relaxed by a learned potential and then loosely by DFT, which in a few left the potential's cell as it was.", "In our tests the cohesive energies of 22 transition metals missed by 0.4 eV per atom on average, and a compound carries its elements' errors in proportion.", "A label such as Rb1 counts that element's sites, in the structure's order.", "The formation energy is relative to bcc Rb, bcc Mo and black P (measured enthalpies usually start from red P or else from white P, which lies higher).", "Our list of phases has no other structure of this formula, so none was compared."], "caution": "Some of these results are doubtful; see the notes after them.", "values": {"formation_energy_eV_per_atom": -0.519, "energy_above_hull_meV_per_atom": 0, "cohesive_energy_eV_per_atom": 2.81, "band_gap_eV": 0.67, "gap_is_direct": false, "least_direct_gap_eV": 0.88, "density_g_per_cm3": 3.19, "volume_Å3_per_atom": 34.67, "magnetic_order": "none", "dimensions_of_bonding": 3, "is_polar": true, "nearest_neighbours_Å": {"Mo–P": 2.3, "Rb–P": 3.36}, "neighbours": {"Rb1": "4 P (2 at 3.36 and 2 at 3.47 Å) [RbP₄, with angles of 68, 103, 110 and 139°]", "Rb2": "6 P at 3.42 to 3.85 Å, 1 Mo at 3.68 Å and 2 Rb at 3.80 Å", "Mo": "4 P (1 at 2.30 and 3 at 2.33 Å) [MoP₄ tetrahedron]", "P1": "1 Mo at 2.30 Å and 9 Rb (3 at 3.36, 3 at 3.60 and 3 at 3.85 Å)", "P2": "1 Mo at 2.33 Å and 7 Rb at 3.36 to 3.51 Å"}, "lowest_mixture_of_other_formulas": [{"formula": "Rb3P", "space_group": "P6_3/mmc", "share_of_atoms": 0.468, "formation_energy_eV_per_atom": -0.301, "structure_is_by_analogy": true}, {"formula": "Rb5P4", "space_group": "C2/m", "share_of_atoms": 0.351, "formation_energy_eV_per_atom": -0.521, "structure_is_by_analogy": true}, {"formula": "MoP", "space_group": "P-6m2", "share_of_atoms": 0.182, "formation_energy_eV_per_atom": -0.726, "structure_is_from": "the Materials Project"}], "energy_above_that_mixture_meV_per_atom": -63}, "structure": {"cell": {"a": 10.326, "c": 8.26}, "sites": [["Rb", "6c", 0.1457, 0.8543, 0], ["Rb", "6c", 0.4666, 0.5334, 0.3121], ["Mo", "2b", "1/3", "2/3", 0.7065], ["P", "2b", "1/3", "2/3", 0.9853], ["P", "6c", 0.2098, 0.7902, 0.6179]], "relaxed_in": "r²SCAN+rVV10", "before_relaxation": {"source": "a calculated one from the Alexandria database", "space_group": "P6_3mc", "cell": {"a": 10.445, "c": 8.4}, "sites": [["Rb", "6c", 0.1464, 0.8536, 0], ["Rb", "6c", 0.4666, 0.5334, 0.3189], ["Mo", "2b", "1/3", "2/3", 0.7116], ["P", "2b", "1/3", "2/3", 0.9879], ["P", "6c", 0.2104, 0.7896, 0.6231]]}}, "notes_on_the_results": {"notes": ["With a gap as narrow as this crystal's, r²SCAN+rVV10 can put the wrong valley lowest, as it does in Ge.", "The relaxed crystal is itself among the listed phases, one from Alexandria.", "No moments survive from a start with parallel spins.", "The band gap is indirect, from Γ to K. The least direct gap lies at a point near k = (0.22, 0.22, 0). Here k is in the reciprocal axes of the conventional cell.", "At its size, the gap in r²SCAN+rVV10 is typically 20 to 40% too narrow, by our tests, and can be under half the real one."], "on_the_method": {"known_error": "On compounds with a large volume per atom in our tests, it missed measured formation enthalpies by 0.06 eV per atom and volumes by 1.7% on average. Its competing phases and elements may have used any of our builds. Put on one zero, their energies agreed within 0.13 meV per atom in nine of ten, but about one magnetic run in fifty ended in another state."}}, "run_times": {"relaxation_and_ground_state": ["The learned potential PET-MAD, first guess at the structure, which DFT may not use (22 atoms): 18 s on 4 vCPUs (AMD EPYC).", "r²SCAN+rVV10 single point, 3 runs (22 atoms): from 9 s (80 k-points) to 16 s (3×3×3 k-mesh, spin-polarised) on 16 vCPUs (AMD EPYC), summing to 36 s.", "r²SCAN+rVV10 relaxation (22 atoms, 36 k-points, 7 steps): 22 s on 16 vCPUs (AMD EPYC).", "r²SCAN+rVV10 single point with band energies, 2 runs (22 atoms, 36 k-points): 11 s (bands at 18 k-points) and 21 s (bands at 47 k-points) on 16 vCPUs (AMD EPYC).", "Together these used 25 vCPU-minutes."]}}